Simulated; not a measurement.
{"formula": "Cs4PbO3", "space_group": "P2_1", "property": "surface energy and band edges", "of": {"face": "(1 0 -1)", "terminations": ["Cs, with Cs at 0.54 Å and O at 0.80 Å beneath it as cut", "Cs, with 2 Cs at 1.11 Å beneath it as cut"]}, "method": {"name": "r²SCAN+rVV10 on a slab", "program": "dft"}, "notes": ["The cut parts a slightly buckled plane of atoms, and a face that ends in the whole plane can have very different values.", "The cut breaks 12.7 Cs–O (2.81 to 3.41 Å) bonds per nm², for the two new faces together.", "The slab's two sides differ, so its energy and stress are their means, and any pair of numbers is in the order of the terminations.", "The slab is bare and stoichiometric. A learned potential (PET-OMat) chose its cut and starting positions, from which r²SCAN+rVV10 relaxed it, with its middle held.", "The values leave out spin–orbit coupling.", "The remaining notes are on the crystal's structure and ground state.", "A real form can lie above another if it is made at high pressure or temperature. DFT can also misrank two forms, as r²SCAN puts rutile above anatase, and hcp Co above bcc.", "The gap in r²SCAN+rVV10 is typically 20 to 30% too narrow, by our tests."], "caution": "Some of these results are doubtful; see the notes after them.", "values": {"mean_surface_energy_J_per_m2": null, "ionisation_energy_eV": null, "electron_affinity_eV": null}, "structure": {"cell": {"a": 11.53, "b": 7.187, "c": 11.812, "beta": 111.19}, "sites": [["Cs", "2a", 0.0377, -0.0214, 0.4272], ["Cs", "2a", 0.0085, 0.2105, 0.9087], ["Cs", "2a", 0.1613, 0.5, 0.396], ["Cs", "2a", 0.1887, 0.822, 0.8232], ["Cs", "2a", 0.3292, 0.5731, 0.1504], ["Cs", "2a", 0.364, 0.8721, 0.6179], ["Cs", "2a", 0.4543, 0.0783, 0.0822], ["Cs", "2a", 0.4725, 0.3713, 0.5994], ["Pb", "2a", 0.2124, 0.0764, 0.226], ["Pb", "2a", 0.2532, 0.3162, 0.7843], ["O", "2a", 0.1025, 0.1334, 0.67], ["O", "2a", 0.2081, 0.9503, 0.0564], ["O", "2a", 0.2501, 0.5318, 0.6543], ["O", "2a", 0.2483, 0.8206, 0.3301], ["O", "2a", 0.3932, 0.2072, 0.2946], ["O", "2a", 0.4212, 0.1654, 0.8018]], "relaxed_in": "r²SCAN+rVV10", "starting_structure": "a measured one from the Crystallography Open Database", "slab": {"atoms": 96, "thickness_A": 28.9, "surface_cell": {"a": 7.19, "b": 13.19, "gamma": 90.0}}}, "ground_state": {"method": "r²SCAN+rVV10", "program": "dft", "energy_above_hull_meV_per_atom": 26, "magnetic_order": "none"}, "notes_on_the_results": {"notes": ["More than 3.5 Å below the face, neighbouring atoms move 0.5 Å against each other as the slab relaxes, so it may no longer be a piece of this crystal. So its figures are unreliable, and none is given as a value.", "The remaining notes are on the crystal's structure and ground state.", "The crystal's relaxation moved far from the starting structure.", "The crystal lies 26 meV per atom above another structure of this formula, one built by analogy with a form of Cs₄SnO₃, in space group P-1."], "on_the_method": {"known_error": "None applies, since it gives no value."}}, "run_times": {"this_property": ["The learned potential PET-OMat, first guess at the structure, which DFT may not use (32 atoms): 12 s on 4 vCPUs (AMD EPYC).", "The learned potential PET-OMat, screening and relaxations of candidate slabs, 3 runs (at most 128 atoms): from 82 s (1 face) to 12 min (15 faces) on 16 vCPUs, summing to 17 min.", "r²SCAN+rVV10 relaxation in a fixed cell, 8 runs (6 k-points, cell with vacuum): from 24 s (32 atoms, 5 steps) to 2.8 min (96 atoms, 8 steps) on 16 vCPUs, summing to 10 min.", "r²SCAN+rVV10 single point, 19 runs: from 8 s (32 atoms, 4 k-points, cell with vacuum) to 10 min (96 atoms, 40 k-points, cell with vacuum) on 16 vCPUs, summing to 21 min.", "r²SCAN+rVV10 single point with band energies, 6 runs: from 10 s (32 atoms, 12 k-points, bands at 1 k-point) to 4.3 min (96 atoms, 12 k-points, bands at 17 k-points, cell with vacuum) on 16 vCPUs, summing to 9.0 min.", "HSE06 single point with band energies (32 atoms, 12 k-points, bands at 5 k-points): 67 s on 32 vCPUs (AMD EPYC).", "HSE06 single point, 3 runs (32 atoms, 4 k-points, cell with vacuum): 44 to 67 s each on 16 vCPUs, summing to 2.9 min.", "Together these used 17 vCPU-hours.", "These runs were for 5 cuts of its faces together."]}}